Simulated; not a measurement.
{"formula": "KCoTc2O8", "space_group": "P-3", "property": "relaxed structure and formation energy", "method": {"name": "r²SCAN+U (U = 2.3 eV on Co)", "program": "dft", "known_error": "On oxides and halides with a U in our tests, it missed measured formation enthalpies by 0.03 eV per atom and volumes by 1% on average. Its competing phases and elements may have used any of our builds. Put on one zero, their energies agreed within 0.13 meV per atom in nine of ten, but about one magnetic run in fifty ended in another state."}, "notes": ["DFT took every step of the relaxation. No distortion of lower symmetry was looked for, except any that an order of spins or orbitals brings, so the crystal may be unstable against one.", "The hull is built from a list of measured and predicted phases of these elements, in the same method. Most of those were relaxed by a learned potential and then loosely by DFT, which in a few left the potential's cell as it was.", "The energies of the metals with a U, and of O₂, F₂ and Cl₂, each have a shift that is fitted to measured formation enthalpies.", "The density takes Tc's mass number as 98.", "The states at the Fermi level are averaged over about 0.1 eV.", "A label such as O1 counts that element's sites, in the structure's order.", "The formation energy is relative to bcc K, Co's fitted energy, hcp Tc and O₂'s fitted energy.", "Our list of phases has no other structure of this formula, so none was compared.", "Technetium has no stable isotope, so this crystal is radioactive.", "r²SCAN+U can choose the wrong magnetic order, or give one to a crystal that really has none."], "caution": "Some of these results are doubtful; see the notes after them.", "structure": {"cell": {"a": 5.4, "c": 7.393}, "sites": [["K", "1a", 0, 0, 0], ["Co", "1b", 0, 0, 0.5], ["Tc", "2d", "1/3", "2/3", 0.2625], ["O", "2d", "1/3", "2/3", 0.03], ["O", "6g", 0.0657, 0.3311, 0.3352]], "relaxed_in": "r²SCAN+U (U = 2.3 eV on Co)", "before_relaxation": {"source": "a calculated one from the Alexandria database", "space_group": "P-3", "cell": {"a": 5.583, "c": 7.57}, "sites": [["K", "1a", 0, 0, 0], ["Co", "1b", 0, 0, 0.5], ["Tc", "2d", "1/3", "2/3", 0.2655], ["O", "2d", "1/3", "2/3", 0.0347], ["O", "6g", 0.0901, 0.33, 0.3375]]}}, "values": {"formation_energy_eV_per_atom": -1.673, "energy_above_hull_meV_per_atom": 74, "band_gap_eV": 0.0, "states_at_fermi_level_per_eV_per_atom": 0.41, "unenhanced_sommerfeld_coefficient_mJ_per_K2_per_mol_of_atoms": 0.96, "density_g_per_cm3": 3.75, "volume_Å3_per_atom": 15.55, "magnetic_order": "ferromagnetic", "kind_of_order_is_decided_in_this_method": true, "net_moment_μB_per_formula_unit": 2.0, "dimensions_of_bonding": 3, "is_polar": false, "nearest_neighbours_Å": {"Tc–O": 1.72, "Co–O": 2.04, "K–O": 2.97}, "neighbours": {"K": "12 O (6 at 2.97 and 6 at 3.13 Å) [KO₁₂ cuboctahedron]", "Co": "6 O at 2.04 Å [CoO₆ octahedron]", "Tc": "4 O (1 at 1.72 and 3 at 1.74 Å) [TcO₄ tetrahedron]", "O1": "1 Tc at 1.72 Å and 3 K at 3.13 Å", "O2": "1 Tc at 1.74 Å, 1 Co at 2.04 Å (Tc–O–Co 142°) and 1 K at 2.97 Å"}, "shortest_distances_of_other_pairs_Å": {"Co–Tc": 3.58, "K–Tc": 3.67, "K–Co": 3.7}, "lowest_mixture_of_other_formulas": [{"formula": "KTcO4", "space_group": "I4_1/a", "share_of_atoms": 0.5, "formation_energy_eV_per_atom": -1.949, "structure_is_from": "the Materials Project"}, {"formula": "CoTc2O8", "space_group": "P-3m1", "share_of_atoms": 0.229, "formation_energy_eV_per_atom": -1.573, "structure_is_by_analogy": true}, {"formula": "Co3O4", "space_group": "Fd-3m", "share_of_atoms": 0.146, "formation_energy_eV_per_atom": -1.309, "structure_is_from": "the Materials Project"}, {"formula": "TcO2", "space_group": "P2_1/c", "share_of_atoms": 0.125, "formation_energy_eV_per_atom": -1.766, "structure_is_from": "the Materials Project"}], "energy_above_that_mixture_meV_per_atom": 74}, "notes_on_the_results": {"notes": ["Through its 6 O, Co shares corners with 6 Tc. Through its 4 O, Tc shares corners with 3 Co. That count leaves out K.", "The Co ions lie on a symmetry axis and, by a rough count from the net moment, may have their d level partly filled. Uniform strains that split it led to no clearly lower state, but no run started from a Jahn–Teller distortion that alternates from ion to ion. So r²SCAN+U could have missed a gap that needs such a distortion, or an order of the orbitals or charges.", "Occupations of the d shells' natural orbitals, out of 1 for each spin, with U = 2.3 eV on Co: Co, majority 0.99 × 3, 0.97 × 2 and minority 0.97 × 2, 0.16, 0.12 × 2.", "The electrons with a U may settle in several states, and this is the lowest that a search found in this cell.", "Its Fermi level lies about 0.3 eV above a gap of about 1.8 eV, with 1 electron between them for every 12 atoms.", "The crystal comes out as a metal with its U, which suits insulators: a U favours moments, and an order of charges or orbitals that would open a gap can be missed."]}, "run_times": {"relaxation_and_ground_state": ["The learned potential PET-OMat, first guess at the structure, which DFT may not use (12 atoms): 8 s on 4 vCPUs (Intel Xeon).", "r²SCAN+U single point, 18 runs: from 8 s (12 atoms, 72 k-points, light settings) to 28 s (24 atoms, 36 k-points, spin-polarised, light settings) on 4 vCPUs (Intel Xeon), summing to 4.4 min.", "r²SCAN+U single point, 14 runs (spin-polarised): from 6 s (12 atoms, 81 k-points, light settings) to 30 s (24 atoms, 72 k-points, light settings) on 16 vCPUs, summing to 3.4 min.", "r²SCAN+U relaxation, 10 runs: from 7 s (12 atoms, 192 k-points, spin-polarised, 2 steps) to 98 s (12 atoms, 540 k-points, spin-polarised, 2 steps) on 16 vCPUs, summing to 6.0 min.", "r²SCAN+U search for the lowest filling of the orbitals, 3 runs (spin-polarised, light settings): from 7 s to 93 s (both of those: 12 atoms, 18 k-points) on 4 vCPUs (Intel Xeon), summing to 3.1 min.", "r²SCAN+U single point with band energies, 2 runs (12 atoms, 486 k-points, spin-polarised): 20 s (bands at 44 k-points) and 25 s (bands at 199 k-points) on 16 vCPUs (Intel Xeon).", "Together these used 3.2 vCPU-hours."]}}